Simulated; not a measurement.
{"formula": "ZnS", "space_group": "F-43m", "property": "the optical frequencies, with the atoms that move in each", "method": {"name": "lattice dynamics at Γ, starting from the crystal as relaxed in AM05", "program": "VASP 6.6.1", "run_in": "AM05", "as_run": ["VASP calculated the vibrations at Γ from displacements in AM05, for the relaxed crystal."], "in_general": "The harmonic frequencies at the zone centre of the primitive cell are calculated in the ground state's own method and magnetic order, for a metal or an insulator. They leave out the longitudinal shift, anharmonicity and the rest of the zone, so they can't show that a crystal is stable. Against 15 or more crystals' measurements, r²SCAN's and HSE06's highest frequency was typically 2 or 3% off, more if soft. Our DFT code gives the force constants, or VASP the forces on displaced atoms, from which our own scripts take them. The scripts impose the crystal's symmetry and the acoustic sum rule, and find the modes."}, "notes": ["VASP calculated the vibrations at Γ from displacements in AM05, for the relaxed crystal."], "values": {"lowest_optical_vibration_at_Γ_in_cm⁻¹": 273, "highest_vibration_at_Γ_without_the_longitudinal_shift_in_cm⁻¹": 273}, "structure": {"cell": {"a": 5.372}, "sites": [["Zn", "4a", 0, 0, 0], ["S", "4c", 0.25, 0.25, 0.25]], "relaxed_in": "AM05", "starting_structure": "a measured one from the Crystallography Open Database"}, "notes_on_the_results": {"notes": ["Optical vibrations at Γ in cm⁻¹: 273 (×3). Its kinetic energy is 67% S and 33% Zn. In a polar crystal these are the transverse frequencies.", "Each element's frequency in cm⁻¹, if one of its atoms moved in every primitive cell, all in step, with the other atoms held, as a root mean square over sites and directions: Zn 157 and S 224. That leaves out the forces between an atom and its own copies, the nearest 3.8 Å away, so an atom that moved alone could be far faster. The root mean square of all the frequencies at Γ, with the three acoustic ones as zero, is 193 cm⁻¹."]}, "run_times": {"this_calculation": ["VASP, AM05 forces in one displaced cell for Γ phonons, 2 runs (2 atoms, 7×7×7 k-mesh): 18 to 20 s each on 16 vCPUs (AMD EPYC)."]}}